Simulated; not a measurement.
{"formula": "BaZnPF", "space_group": "P4/nmm", "property": "point defect", "of": {"defect": "O on F's site"}, "method": {"name": "HSE06 supercell at one k-point, with the atoms held where r²SCAN left them after a search in PBEsol, and corrected for its size", "program": "VASP 6.6.1, with our DFT code for the band gap and the permittivities, and pydefect 0.10.1 for the correction"}, "notes": ["Charges from +1 to −1 were calculated, in a supercell of 64 atoms whose images lie 11.7 Å apart. There, at one mean-value k-point, away from Γ, VASP relaxed eight defect structures with PBEsol, and then, with r²SCAN, the best at each charge that the defect held. A relaxation stops, often at its first step in the second functional, once it is predicted to gain under 4 meV more in the first or 8 meV in the second, and that gain is counted. One that runs out of steps may have up to 50 meV left. The size correction (after Kumagai and Oba) uses a static permittivity of 12.8 to 17.4 by axis.", "Only the nearest neighbours are listed, so longer bonds may be left out.", "A shallow level's depth isn't the hybrid's own, since the model takes its mass and permittivity from the study in r²SCAN."], "caution": "Some of these results are doubtful; see the notes after them.", "structure": {"origin_choice": 2, "cell": {"a": 4.141, "c": 9.497}, "sites": [["Ba", "2c", 0.25, 0.25, 0.3312], ["Zn", "2a", 0.75, 0.25, 0], ["P", "2c", 0.25, 0.25, 0.8531], ["F", "2b", 0.75, 0.25, 0.5]], "relaxed_in": "r²SCAN", "starting_structure": "a measured one from the Crystallography Open Database"}, "values": {"host_band_gap_eV": 1.23, "stable_charges": [0, -1], "transition_levels": [{"charges": "0/-1", "above_valence_band_eV": 0.05, "below_conduction_band_eV": 1.18, "kind": "shallow acceptor"}]}, "ground_state": {"method": "r²SCAN", "program": "our DFT code", "energy_above_hull_meV_per_atom": 0, "magnetic_order": "none"}, "notes_on_the_results": {"notes": ["VASP then ran HSE06 on two of the defect's structures and on the perfect cell, with the atoms held. Those are the states that were stable in r²SCAN or might become so, and the hybrid hasn't tested any other charge. The valence-band top is the perfect cell's highest level, moved by r²SCAN's step from its k-point to the true top, and the gap of 1.2 eV is HSE06's by our DFT code.", "As the Fermi level rises through the gap, the defect's charge goes from 0 to −1. (0/−1) is shallow: no deeper state of its hole was found, and a hydrogen-like model with a calculated band mass of 0.86 free-electron masses binds it by roughly 0.047 eV. No positive state was found to be stable in the gap.", "Counting from the valence-band top, the study from r²SCAN's energies, in the same gap, has (0/−1) shallow, about 0.047 eV from the valence-band top by a hydrogen-like model.", "At a charge of −1, it has 4 Ba at 2.49 Å and 4 F at 3.03 Å, where F had 4 Ba at 2.62 Å and 4 F at 2.93 Å.", "In HSE06 some of the charge is in a band at a charge of 0, so that state is left out.", "These further numbers aren't settled. A state at a charge of 0 isn't counted, since some of the charge is in a band. If it is counted, then by HSE06's own states, at 0 and −1, (0/−1) lies 0.19 eV above the valence-band top. The energy of so spread a hole depends on the cell. At its one k-point, the perfect crystal's highest filled level lies 0.06 eV below the valence-band top, and the hole gains up to 0.10 eV by exchange with itself.", "The remaining notes are on the crystal's structure and ground state.", "At its size, the gap in r²SCAN is typically 20 to 40% too narrow, by our tests, and can be under half the real one."], "on_the_method": {"known_error": "Only two deep acceptors' levels were checked, which were 0.06 and 0.13 eV deeper than measured."}}, "run_times": {"this_property": ["Our DFT code, r²SCAN single point (8 atoms, 64 k-points): 8 s on 4 vCPUs (AMD EPYC).", "Our DFT code, HSE06 single point (8 atoms, 147 k-points): 25 s on 16 vCPUs (Intel Xeon).", "Our DFT code, r²SCAN single point with band energies (8 atoms, 147 k-points, bands at 4 k-points): 6 s on 4 vCPUs (Intel Xeon).", "Our DFT code, r²SCAN DFPT Γ-point phonons, permittivity and Born charges with their ground state (8 atoms, 256 k-points, further k-points of its own for the field's response): 48 s on 16 vCPUs (AMD EPYC).", "pydefect, finite-size charge corrections, 8 runs: 2 to 4 s each on 4 vCPUs, summing to 18 s.", "Its runs, timed or not, include those on the perfect crystal, and the semilocal search for the defect's structures."]}}